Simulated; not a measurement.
{"formula": "La3Au3Bi4", "space_group": "I-43d", "property": "Seebeck coefficient against doping and temperature", "of": {"carriers": "electrons"}, "method": {"name": "Boltzmann equation at a constant relaxation time, on r²SCAN's bands with spin–orbit coupling and without rVV10", "program": "The DFT code and BoltzTraP2 26.3.1", "known_error": "In our tests on 18 doped crystals with gaps under 1 eV in r²SCAN, it missed 76 measured coefficients by 24 μV/K in the median, and nine in ten by under 100."}, "notes": ["BoltzTraP2 interpolated the bands from 125 k-points that symmetry leaves distinct, and misses further points near the edges by about 2 meV.", "The undoped values hang on the gap, and the coefficient above all on the assumption that electrons and holes have the same relaxation time. At 300 K they hold only for a perfect crystal, since a real one's defects can outnumber so few carriers.", "Each mass is that of one parabolic band with as many electrons and the same conductivity or Seebeck coefficient. Those are of the electrons alone, and count the undoped crystal's own among them.", "While one sign of carrier conducts, the coefficient depends on how the relaxation time changes with energy, and not on its length. The second set of values has scattering in proportion to the density of states, which in doped crystals missed measurements by more, nearly always falling short, and sometimes had the wrong sign.", "Doping only moves the Fermi level in the static crystal's bands, which is crude at 10²¹ per cm³. Phonon drag and polarons are left out, and whether the crystal can be so doped or so heated isn't calculated.", "The remaining notes are on the crystal's structure and ground state.", "The ground state's band edges weren't searched for again with spin–orbit coupling, so its gap with that may be too wide. The ground state's two gaps alone don't show whether spin–orbit coupling has inverted the bands.", "Without spin–orbit coupling, the gap in r²SCAN+rVV10 of a compound of Pb, Bi or Po can be far wider than the real one, as it is in PbTe and Bi₂Te₃.", "With spin–orbit coupling a gap in r²SCAN+rVV10 is usually too narrow, unless the bands are inverted, so it needn't be nearer the real one than the gap without."], "caution": "Some of these results are doubtful; see the notes after them.", "structure": {"cell": {"a": 10.334}, "sites": [["La", "12a", 0.375, 0, 0.25], ["Au", "12b", 0.875, 0, 0.25], ["Bi", "16c", 0.0874, 0.0874, 0.0874]], "relaxed_in": "r²SCAN+rVV10", "starting_structure": "a calculated one from the Materials Project"}, "values": {"net_doping_per_cm3": [1e+18, 1e+19, 1e+20, 1e+21], "seebeck_coefficient_microvolt_per_K": {"300 K": [-462, -270, -115, -47], "600 K": [-288, -338, -205, -72], "900 K": [-188, -209, -236, -95]}, "seebeck_coefficient_with_scattering_by_density_of_states_microvolt_per_K": {"300 K": [-396, -204, -47, 14], "600 K": [-324, -277, -114, 7], "900 K": [-219, -217, -160, -17]}, "conductivity_over_relaxation_time_1e18_per_ohm_m_s": {"300 K": [0.11, 1.1, 9.4, 50], "600 K": [0.51, 0.99, 7.2, 42], "900 K": [2.4, 2.6, 5.9, 35]}, "undoped_seebeck_coefficient_microvolt_per_K": {"300 K": -475, "600 K": -269, "900 K": -186}, "undoped_seebeck_coefficient_with_scattering_by_density_of_states_microvolt_per_K": {"300 K": -631, "600 K": -327, "900 K": -219}, "undoped_conductivity_over_relaxation_time_1e18_per_ohm_m_s": {"300 K": 0.0055, "600 K": 0.47, "900 K": 2.3}, "undoped_carriers_of_each_sign_per_cm3": {"300 K": 4.2e+16, "600 K": 4.8e+18, "900 K": 3.3e+19}, "fermi_level_above_the_conduction_band_bottom_eV": {"300 K": [-0.07, -0.01, 0.08, 0.24], "600 K": [-0.13, -0.09, 0.04, 0.22], "900 K": [-0.13, -0.12, -0.03, 0.19]}, "conductivity_mass_in_electron_masses": {"300 K": [0.26, 0.26, 0.3, 0.57], "600 K": [0.35, 0.35, 0.39, 0.67], "900 K": [0.5, 0.5, 0.53, 0.81]}, "seebeck_mass_in_electron_masses": {"300 K": [0.79, 0.8, 0.92, 1.6], "600 K": [1.0, 1.0, 1.1, 1.2], "900 K": [1.1, 1.1, 1.2, 1.1]}, "highest_power_factor_over_relaxation_time_1e10_W_per_m_K2_s": {"300 K": 13, "600 K": 34, "900 K": 45}, "doping_at_that_power_factor_per_cm3": {"300 K": 6e+20, "600 K": 3e+20, "900 K": 4e+20}, "seebeck_coefficient_at_that_power_factor_microvolt_per_K": {"300 K": -61, "600 K": -143, "900 K": -165}, "with_a_coefficient_of_at_least_100_microvolt_per_K": {"highest_power_factor_over_relaxation_time_1e10_W_per_m_K2_s": {"300 K": 12}, "doping_at_that_power_factor_per_cm3": {"300 K": 1e+20}, "seebeck_coefficient_at_that_power_factor_microvolt_per_K": {"300 K": -101}}, "gap_of_these_bands_eV": 0.37}, "ground_state": {"method": "r²SCAN+rVV10", "program": "dft", "energy_above_hull_meV_per_atom": 0, "magnetic_order": "none"}, "notes_on_the_results": {"notes": ["The undoped crystal's own electrons and holes change the coefficient by 10 μV/K or more up to 10¹⁹ per cm³ at 600 K and up to 10²⁰ at 900 K, and the second set's often at heavier doping and lower temperature too. Those values hang on the gap, and on giving electrons and holes the same relaxation time. r²SCAN usually makes a gap too narrow. HSE06 gives these bands a gap of 0.49 eV.", "The bands have a gap of 0.37 eV, against a gap of 0.60 eV without spin–orbit coupling. r²SCAN puts empty f bands too low and filled ones too high, so these results would be unreliable if the narrow f bands of La lay near a band edge, which this calculation doesn't tell.", "Within 0.3 eV of their bottom, the conduction bands have minima at a point near k = (0.58, 0, 0) (6 valleys), at Γ (one valley, shared by 2 bands, 0.10 eV higher) and at Γ (one valley, 0.21 eV higher). Here k is in the reciprocal axes of the conventional cell. Valleys with a barrier of under 15 meV between them count as one.", "The highest power factor is sought among the dopings of 10¹⁷ to 10²¹ per cm³ that give the coefficient the carriers' own sign, and leave the Fermi level within 0.5 eV of the gap. At 300 K its coefficient is under 100 μV/K in size, so the carriers' own conduction of heat would leave a poor thermoelectric."]}, "run_times": {"this_property": ["r²SCAN single point, 2 runs (20 atoms): 20 s (3×3×3 k-mesh) and 44 s (5×5×5 k-mesh) on 4 vCPUs (AMD EPYC).", "r²SCAN single point with band energies, 2 runs (20 atoms, 4×4×4 k-mesh): 18 s (bands at 20 k-points) and 32 s (bands at 28 k-points) on 16 vCPUs (AMD EPYC).", "r²SCAN single point with band energies (20 atoms, 4×4×4 k-mesh, bands at 12 k-points): 56 s on 4 vCPUs (AMD EPYC).", "r²SCAN+SOC single point with band energies, 3 runs (20 atoms, 32 k-points): from 50 s (bands at 10 k-points) to 8.5 min (bands at 65 k-points) on 16 vCPUs, summing to 13 min.", "BoltzTraP2, band interpolation and Boltzmann transport (20 atoms, 36 bands, 125 irreducible k-points): 5 s on 4 vCPUs (Intel Xeon).", "BoltzTraP2, band interpolation and search for valleys (20 atoms, 36 bands, 125 irreducible k-points): 2 s on 4 vCPUs (Intel Xeon).", "Together these used 3.8 vCPU-hours."]}}